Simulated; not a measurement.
{"formula": "Cs2TaBr2Cl4", "space_group": "I4/mmm", "property": "relaxed structure and formation energy", "method": {"name": "r²SCAN+rVV10", "program": "dft"}, "notes": ["The values with spin–orbit coupling rest on a further run, with no atom moved and the spins started along c. All the others leave it out.", "The hull is built from a list of measured and predicted phases of these elements, in the same method. Most of those were relaxed by a learned potential and then loosely by DFT, which in a few left the potential's cell as it was.", "In our tests the cohesive energies of 22 transition metals missed by 0.4 eV per atom on average, and a compound carries its elements' errors in proportion.", "The formation energy is relative to bcc Cs, bcc Ta, solid Br₂ and Cl₂ molecules.", "Our list of phases has no other structure of this formula, so none was compared.", "Without a U, the gap in r²SCAN+rVV10 of a compound with moments on an open d shell can be several times too narrow.", "The magnetic orders were compared without spin–orbit coupling, which is strong on Ta, and can change which is lowest.", "r²SCAN+rVV10 can choose the wrong magnetic order, or give one to a crystal that really has none."], "caution": "Some of these results are doubtful; see the notes after them.", "values": {"formation_energy_eV_per_atom": -1.887, "energy_above_hull_meV_per_atom": 0, "cohesive_energy_eV_per_atom": 3.9, "band_gap_eV": 0.2, "gap_is_direct": false, "least_direct_gap_eV": 0.22, "density_g_per_cm3": 4.42, "volume_Å3_per_atom": 31.24, "magnetic_order": "ferromagnetic", "kind_of_order_is_decided_in_this_method": false, "net_moment_μB_per_formula_unit": 1.0, "formation_energy_with_spin_orbit_eV_per_atom": -1.886, "band_gap_with_spin_orbit_eV": 0.19, "dimensions_of_bonding": 3, "is_polar": false, "nearest_neighbours_Å": {"Ta–Cl": 2.41, "Ta–Br": 2.59, "Cs–Cl": 3.68}, "neighbours": {"Cs": "8 Cl at 3.68 Å and 4 Br at 3.68 Å [CsCl₈Br₄ cuboctahedron]", "Ta": "4 Cl at 2.41 Å and 2 Br at 2.59 Å [TaCl₄Br₂ octahedron]", "Br": "1 Ta at 2.59 Å and 4 Cs at 3.68 Å", "Cl": "1 Ta at 2.41 Å and 4 Cs at 3.68 Å"}, "lowest_mixture_of_other_formulas": [{"formula": "Cs2TaCl6", "space_group": "I4/mmm", "share_of_atoms": 0.667, "formation_energy_eV_per_atom": -2.044, "structure_is_from": "the Materials Project"}, {"formula": "Cs2TaBr6", "space_group": "Fm-3m", "share_of_atoms": 0.333, "formation_energy_eV_per_atom": -1.569, "structure_is_by_analogy": true}], "energy_above_that_mixture_meV_per_atom": -1}, "structure": {"cell": {"a": 7.367, "c": 10.36}, "sites": [["Cs", "4d", 0, 0.5, 0.25], ["Ta", "2a", 0, 0, 0], ["Br", "4e", 0, 0, 0.2501], ["Cl", "8h", 0.2311, 0.2311, 0]], "relaxed_in": "r²SCAN+rVV10", "before_relaxation": {"source": "a calculated one, made by putting other elements into a structure from the Materials Project or the Crystallography Open Database and relaxing it with the learned potential PET-OMat", "space_group": "Fmmm", "cell": {"a": 10.57, "b": 10.876, "c": 10.953}, "sites": [["Cs", "8f", 0.25, 0.25, 0.25], ["Ta", "4a", 0, 0, 0], ["Br", "8h", 0, 0.2398, 0], ["Cl", "8g", 0.2277, 0, 0], ["Cl", "8i", 0, 0, 0.2219]]}}, "notes_on_the_results": {"notes": ["DFT reaches this structure both by itself and after a learned potential has taken the relaxation's first steps. No distortion of lower symmetry was looked for, except any that an order of spins or orbitals brings, so the crystal may be unstable against one.", "The crystal's relaxation began in space group Fmmm with 9 atoms in the primitive cell, and ended within 0.03 Å of the higher symmetry of space group I4/mmm.", "The magnetic order is undecided, since the lowest states are too close to rank with confidence.", "The gap depends on the order: in r²SCAN+rVV10 and on the same k-points, another state, with opposed spins and no net moment, has a gap that is 0.20 eV wider.", "A distortion to a lower symmetry strains the crystal by up to 0.3% and shifts atoms by up to 0.02 Å, which is averaged out in the structure that is given.", "The band gap is indirect, from the zone-boundary point k = (0, 0, 1) to Γ. Both edges of the gap belong to the majority spin. The least direct gap within one spin lies at the zone-boundary point k = (0, 0, 1). Here k is in the reciprocal axes of the conventional cell.", "Spin–orbit coupling changes the gap by at most a third, and on average narrows the direct gaps by under a third of the least one, so the bands are taken not to be inverted by it."], "on_the_method": {"known_error": "On compounds with a large volume per atom in our tests, it missed measured formation enthalpies by 0.06 eV per atom and volumes by 1.7% on average. Its competing phases and elements may have used any of our builds. Put on one zero, their energies agreed within 0.13 meV per atom in nine of ten, but about one magnetic run in fifty ended in another state."}}, "run_times": {"relaxation_and_ground_state": ["The learned potential PET-MAD, first guess at the structure, which DFT may not use (9 atoms): 18 s on 4 vCPUs (AMD EPYC).", "r²SCAN+rVV10 single point, 5 runs (9 atoms): from 9 s (4×4×4 k-mesh, light settings) to 21 s (5×5×5 k-mesh, spin-polarised) on 4 vCPUs (Intel Xeon), summing to 73 s.", "r²SCAN+rVV10 single point, 9 runs (spin-polarised): from 7 s to 31 s (both of those: 18 atoms, 32 k-points, light settings) on 16 vCPUs (Intel Xeon), summing to 2.1 min.", "r²SCAN+rVV10 relaxation, 6 runs (spin-polarised): from 12 s (9 atoms, 3×3×3 k-mesh, 6 steps) to 57 s (18 atoms, 32 k-points, 12 steps) on 16 vCPUs, summing to 3.1 min.", "r²SCAN+rVV10 single point with band energies, 3 runs (9 atoms, spin-polarised): from 10 s (48 k-points, bands at 16 k-points) to 14 s (5×5×5 k-mesh, bands at 245 k-points) on 16 vCPUs, summing to 35 s.", "r²SCAN+rVV10+SOC single point with band energies, 2 runs (9 atoms, 48 k-points): 29 s (bands at 16 k-points) and 29 s (with a search for the band edges over many further k-points) on 16 vCPUs (Intel Xeon).", "Together these used 1.9 vCPU-hours."]}}